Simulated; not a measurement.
{"formula": "ScFe6Ge6", "space_group": "P6/mmm", "property": "surface energy and work function", "of": {"face": "(0 0 0 1)", "termination": "half a plane of Ge, with Ge at 1.29 Å beneath it as cut"}, "method": {"name": "r²SCAN on a slab", "program": "dft", "known_error": "In our r²SCAN tests on four faces of Fe and Ni, work functions were 0.25 to 1.0 eV too low, and Fe's mean surface energy matched measurement; other magnets' are untested."}, "notes": ["The slab was started in the crystal's magnetic order, and no other was tried at the face.", "The surface stress is rough: in our test on one face of a metal, it went from 0.8 to 1.9 N/m with the mesh and the thickness.", "The moments are sizes, for each element's outermost atoms, however deep those lie. Each is within a sphere whose radius is about 0.4 of its atom's shortest bond, so a change in that bond at the face changes the value by that alone.", "The cut leaves half of one plane on each side, and a face that ends in a whole plane can have very different values.", "The cut breaks 27.0 Fe–Ge (2.50 Å) and 4.5 Ge–Ge (2.57 Å) bonds per nm², for the two new faces together.", "The slab is bare and stoichiometric. A learned potential (PET-OMat) chose its cut and starting positions, from which r²SCAN relaxed it. A reconstruction may have been missed, and no other thickness was tried.", "The remaining notes are on the crystal's structure and ground state.", "r²SCAN can give a metal moments that are too large, or that the real one lacks, and can choose the wrong order."], "values": {"surface_energy_J_per_m2": 1.4, "work_function_eV": 5.11, "tensile_surface_stress_averaged_over_directions_N_per_m": 2.5, "outer_atoms_move_out_from_slab_middle_A": {"Ge": 0.1}, "moment_within_spheres_of_topmost_atoms_μB": {"Fe": 2.73}, "their_moment_within_spheres_in_the_crystal_μB": {"Fe": 2.51}}, "structure": {"cell": {"a": 5.065, "c": 8.101}, "sites": [["Sc", "1a", 0, 0, 0], ["Fe", "6i", 0.5, 0, 0.2491], ["Ge", "2c", "1/3", "2/3", 0], ["Ge", "2d", "1/3", "2/3", 0.5], ["Ge", "2e", 0, 0, 0.3414]], "relaxed_in": "r²SCAN", "starting_structure": "a calculated one from the Materials Project", "slab": {"atoms": 52, "thickness_A": 16.2, "surface_cell": {"a": 5.06, "b": 8.77, "gamma": 90.0}}}, "ground_state": {"method": "r²SCAN", "program": "dft", "energy_above_hull_meV_per_atom": 0, "magnetic_order": "antiferromagnetic"}, "notes_on_the_results": {"notes": ["Another cut of this face gives 1.38 J/m², as the mean of its two sides."]}, "run_times": {"this_property": ["The learned potential PET-OMat, first guess at the structure, which DFT may not use (13 atoms): 7 s on 4 vCPUs (Intel Xeon).", "The learned potential PET-OMat, screening and relaxations of candidate slabs, 3 runs (at most 96 atoms): from 74 s (1 face) to 2.9 min (12 faces) on 16 vCPUs (AMD EPYC), summing to 5.6 min.", "r²SCAN relaxation in a fixed cell, 4 runs (spin-polarised, cell with vacuum): from 40 s (26 atoms, 64 k-points, 5 steps) to 7.1 min (39 atoms, 32 k-points, 8 steps) on 16 vCPUs (AMD EPYC), summing to 15 min.", "r²SCAN single point, 3 runs (spin-polarised): from 65 s (13 atoms, 968 k-points) to 3.8 min (13 atoms, 1,155 k-points) on 4 vCPUs (AMD EPYC 9R45), summing to 6.0 min.", "r²SCAN single point, 5 runs (spin-polarised): from 2.5 min (39 atoms, 66 k-points, cell with vacuum) to 3.6 min (13 atoms, 1,122 k-points) on 16 vCPUs, summing to 16 min.", "r²SCAN relaxation in a fixed cell (78 atoms, 16 k-points, spin-polarised, cell with vacuum, 6 steps): 7.6 min on 16 vCPUs (AMD EPYC).", "r²SCAN single point, 2 runs (spin-polarised): 5.3 min (26 atoms, 612 k-points) and 8.8 min (78 atoms, 36 k-points, cell with vacuum) on 16 vCPUs (AMD EPYC).", "Together these used 16 vCPU-hours.", "These runs were for 5 cuts of its faces together."]}}